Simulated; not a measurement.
{"formula": "SrCa3Ag8", "space_group": "R3m", "property": "relaxed structure and formation energy", "method": {"name": "r²SCAN", "program": "dft", "known_error": "On alloys and other crystals with few anions or none in our tests, it missed measured formation enthalpies by 0.05 eV per atom and volumes by 1.5% on average. Its competing phases and elements may have used any of our builds. Put on one zero, their energies agreed within 0.13 meV per atom in nine of ten, but about one magnetic run in fifty ended in another state."}, "notes": ["A learned potential took the relaxation's first steps, and DFT finished it. No distortion of lower symmetry was looked for, except any that an order of spins or orbitals brings, so the crystal may be unstable against one.", "The hull is built from a list of measured and predicted phases of these elements, in the same method. Most of those were relaxed by a learned potential and then loosely by DFT, which in a few left the potential's cell as it was.", "In our tests the cohesive energies of 22 transition metals missed by 0.4 eV per atom on average, and a compound carries its elements' errors in proportion.", "The states at the Fermi level are averaged over about 0.1 eV.", "A label such as Ca1 counts that element's sites, in the structure's order.", "The formation energy is relative to fcc Sr (ferromagnetic in r²SCAN, unlike the real metal; the moments lower that metal by about 8 meV per Sr atom), fcc Ca and fcc Ag.", "Our list of phases has no other structure of this formula, so none was compared."], "structure": {"cell": {"a": 5.758, "c": 28.298}, "sites": [["Sr", "3a", 0, 0, 0], ["Ca", "3a", 0, 0, 0.1265], ["Ca", "3a", 0, 0, 0.4986], ["Ca", "3a", 0, 0, 0.6218], ["Ag", "3a", 0, 0, 0.3115], ["Ag", "3a", 0, 0, 0.812], ["Ag", "9b", 0.1667, 0.8333, 0.3965], ["Ag", "9b", 0.1673, 0.8327, 0.8942]], "relaxed_in": "r²SCAN", "before_relaxation": {"source": "a calculated one from the Alexandria database", "space_group": "R3m", "cell": {"a": 5.858, "c": 28.209}, "sites": [["Sr", "3a", 0, 0, 0], ["Ca", "3a", 0, 0, 0.1275], ["Ca", "3a", 0, 0, 0.499], ["Ca", "3a", 0, 0, 0.6229], ["Ag", "3a", 0, 0, 0.312], ["Ag", "3a", 0, 0, 0.8126], ["Ag", "9b", 0.1667, 0.8333, 0.3968], ["Ag", "9b", 0.1673, 0.8327, 0.8947]]}}, "values": {"formation_energy_eV_per_atom": -0.229, "energy_above_hull_meV_per_atom": 53, "cohesive_energy_eV_per_atom": 2.81, "band_gap_eV": 0.0, "states_at_fermi_level_per_eV_per_atom": 0.52, "unenhanced_sommerfeld_coefficient_mJ_per_K2_per_mol_of_atoms": 1.23, "density_g_per_cm3": 6.56, "volume_Å3_per_atom": 22.57, "magnetic_order": "none", "dimensions_of_bonding": 3, "is_polar": true, "nearest_neighbours_Å": {"Ag–Ag": 2.86, "Ca–Ag": 3.31, "Sr–Ag": 3.38}, "neighbours": {"Sr": "12 Ag (3 at 3.38, 6 at 3.39 and 3 at 3.43 Å) and 4 Ca (3 at 3.56 and 1 at 3.58 Å)", "Ca1": "12 Ag (3 at 3.31, 3 at 3.37 and 6 at 3.39 Å), 3 Ca at 3.50 Å and 1 Sr at 3.58 Å", "Ca2": "12 Ag (3 at 3.34, 3 at 3.37 and 6 at 3.38 Å) and 4 Ca (1 at 3.49 and 3 at 3.50 Å)", "Ca3": "12 Ag (6 at 3.36, 3 at 3.39 and 3 at 3.48 Å), 1 Ca at 3.49 Å and 3 Sr at 3.56 Å", "Ag1": "6 Ag (3 at 2.90 and 3 at 2.92 Å), 3 Sr at 3.38 Å and 3 Ca at 3.39 Å [icosahedron]", "Ag2": "6 Ag at 2.86 Å and 6 Ca at 3.37 Å [icosahedron]", "Ag3": "6 Ag (1 at 2.86, 4 at 2.88 and 1 at 2.92 Å), 4 Ca (1 at 3.34, 2 at 3.39 and 1 at 3.48 Å) and 2 Sr at 3.39 Å [icosahedron]", "Ag4": "6 Ag at 2.86 to 2.90 Å, 5 Ca (1 at 3.31, 2 at 3.36 and 2 at 3.38 Å) and 1 Sr at 3.43 Å [icosahedron]"}, "lowest_mixture_of_other_formulas": [{"formula": "CaAg2", "space_group": "Imma", "share_of_atoms": 0.75, "formation_energy_eV_per_atom": -0.28, "structure_is_from": "the Materials Project"}, {"formula": "SrAg2", "space_group": "Imma", "share_of_atoms": 0.25, "formation_energy_eV_per_atom": -0.287, "structure_is_from": "the Materials Project"}], "energy_above_that_mixture_meV_per_atom": 53}, "notes_on_the_results": {"notes": ["No lower state came from starting with parallel or opposed spins. The first, coarse run had moments, which died in the relaxation."]}, "run_times": {"relaxation_and_ground_state": ["The learned potential PET-MAD, first guess at the structure, which DFT may not use (12 atoms): 10 s on 4 vCPUs (AMD EPYC).", "r²SCAN single point, 11 runs (12 atoms): from 15 s (108 k-points, light settings) to 39 s (392 k-points) on 4 vCPUs (Intel Xeon), summing to 4.9 min.", "r²SCAN single point, 2 runs (24 atoms, spin-polarised, light settings): 41 s (98 k-points) and 1.8 min (100 k-points) on 16 vCPUs (Intel Xeon).", "r²SCAN relaxation, 3 runs (12 atoms, 5 steps): from 32 s (392 k-points) to 56 s (196 k-points, spin-polarised) on 16 vCPUs (Intel Xeon), summing to 2.4 min.", "r²SCAN single point with band energies (12 atoms, 196 k-points, bands at 98 k-points): 14 s on 16 vCPUs (AMD EPYC).", "Together these used 1.7 vCPU-hours."]}}